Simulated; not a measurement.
{"formula": "BaSm2ZnO5", "space_group": "Pnma", "property": "the electronic and static permittivities, Born charges and optical vibrations at Γ", "method": {"name": "the dielectric response, starting from the crystal as relaxed in r²SCANh", "program": "our DFT code", "run_in": "r²SCANh", "by_quantity": ["birefringence: r²SCANh, of the electrons alone, at long wavelengths; in size", "refractive index: r²SCANh, of the electrons alone, at long wavelengths"], "in_general": "Perturbation theory gives the electronic permittivity and, except in most magnets, the Born charges. Where it can't take the ground state's functional, another stands in. Harmonic vibrations give the ions' part. Against measurements, r²SCAN's electronic permittivity was typically 5% off (HSE06's 2%), at worst 31% high or 66% low, and the top frequency 3%. Across 120 crystals, r²SCAN's static permittivity was typically 4% off below 20, and 21% above. Our DFT code gives the electrons' response and force constants. A repeat uses VASP. Our own scripts take slopes where runs give only forces or Berry phases, impose symmetry and sum rules, find the modes, and apply Gonze and Lee's formulas.", "caveats": ["Our DFT code calculated the response to a field and the vibrations at Γ by perturbation theory in r²SCANh, for the relaxed crystal. The force constants come from a coarser k-mesh than usual, and are corrected by the change that r²SCAN shows between the two. The field's k-mesh was a little too coarse. So the response is corrected by two thirds of the change that r²SCAN shows from that mesh to a converged one, since HSE06's electronic permittivity changed by about that share in our tests.", "Our PAW files hold the 4f electrons of Sm in the core, as those of a trivalent ion, so its 4f moments and levels are left out unless a method treats that shell by name."]}, "structure": {"cell": {"a": 12.537, "b": 5.797, "c": 7.196}, "sites": [["Ba", "4c", 0.099, 0.25, 0.0759], ["Sm", "4c", 0.2076, 0.25, 0.6184], ["Sm", "4c", 0.4252, 0.25, 0.8985], ["Zn", "4c", 0.35, 0.25, 0.3089], ["O", "4c", 0.4011, 0.25, 0.5676], ["O", "8d", 0.0656, 0.5065, 0.6687], ["O", "8d", 0.2249, 0.0049, 0.3529]], "relaxed_in": "r²SCANh", "starting_structure": "a measured one from the Crystallography Open Database"}, "values": {"electronic_permittivity": 4.12, "static_permittivity": 20.9, "refractive_index": 2.029, "birefringence": 0.024, "lowest_optical_vibration_at_Γ_in_cm⁻¹": 49, "highest_vibration_at_Γ_without_the_longitudinal_shift_in_cm⁻¹": 596, "highest_vibration_at_Γ_with_the_longitudinal_shift_in_cm⁻¹": 598}, "notes_on_the_results": {"notes": ["Our DFT code calculated the response to a field and the vibrations at Γ by perturbation theory in r²SCANh, for the relaxed crystal. The force constants come from a coarser k-mesh than usual, and are corrected by the change that r²SCAN shows between the two. The field's k-mesh was a little too coarse. So the response is corrected by two thirds of the change that r²SCAN shows from that mesh to a converged one, since HSE06's electronic permittivity changed by about that share in our tests. Uncorrected, its mean is 4.08.", "Electronic permittivity ε∞, with the ions held: 4.17 along a, 4.11 along b and 4.07 along c, with a mean of 4.12. Well below the gap and above the vibrations, the mean gives a refractive index of 2.029, and the birefringence is 0.024.", "Born charges in e, as means over directions, with their range over an element's sites: Ba +2.76, Sm +3.80 to +3.88, Zn +2.12, O −2.55 to −2.47.", "Static permittivity, with the ions free and the cell held: 19.5 along a, 24.4 along b and 18.8 along c, with a mean of 20.9. Of the 16.8 that the ions add to the mean, 2.51 comes from the vibration at 78 cm⁻¹ (kinetic energy 51% O and 38% Ba), 2.13 from that at 299 cm⁻¹ (80% O and 10% Zn) and 1.93 from that at 209 cm⁻¹ (90% O). The lowest vibration that adds 0.1 or more is at 67 cm⁻¹ (77% Ba and 19% Sm), and adds 0.38. The polar vibrations' mean frequency, weighted by what each adds and taken over inverse squares, is 126 cm⁻¹.", "Optical vibrations at Γ, without the longitudinal shift, run from 49 to 596 cm⁻¹, and number 105. The lowest one's kinetic energy is 46% Sm, 26% Ba and 21% O, and the highest one's 99% O. With the field that a long polar wave brings, the highest frequency in any direction is 598 cm⁻¹."]}, "run_times": {"this_calculation": ["Our DFT code, r²SCANh DFPT Γ-point phonons with their ground state (36 atoms, 8 k-points): 40 min on 32 vCPUs (Intel Xeon).", "Our DFT code, r²SCAN DFPT Γ-point phonons with their ground state, 2 runs (36 atoms): 14 min (8 k-points) and 20 min (16 k-points) on 16 vCPUs (Intel Xeon).", "Our DFT code, r²SCANh single point (36 atoms, 6 k-points): 1.7 min on 16 vCPUs (AMD EPYC).", "Our DFT code, r²SCANh DFPT permittivity and Born charges with their ground state (36 atoms, 6 k-points): 8.0 min on 16 vCPUs (AMD EPYC).", "Our DFT code, r²SCAN DFPT permittivity and Born charges with their ground state, 2 runs (36 atoms): 60 s (6 k-points) and 4.2 min (16 k-points, 72-point k-mesh for the field's response in a reduced basis) on 16 vCPUs (AMD EPYC).", "Together these used 34 vCPU-hours."]}}